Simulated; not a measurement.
{"formula": "Hf2Co2Ir", "space_group": "P4/mbm", "property": "magnetic ordering temperature, exchange couplings and magnons", "method": {"name": "r²SCAN linear response, with a classical Monte Carlo", "program": "The DFT code and UppASD 6.0.2"}, "notes": ["The spins are turned slightly, with all the electrons free to relax, and the energy is mapped on E = −Σ J e·e over pairs of unit vectors, so a positive J favours parallel spins.", "The model leaves out anisotropy, which can hold a collinear order against a small gain.", "The Curie–Weiss temperature is much rougher than an ordering temperature, and can have the wrong sign where couplings compete.", "A coupling's neighbours are the number of such pairs that an atom of its first site has, on average.", "The values leave out spin–orbit coupling.", "The remaining notes are on the crystal's structure and ground state.", "r²SCAN puts the magnetic metals Cr, Fe and Co too low in energy beside many of their compounds, so one that has been made can seem unstable, most of all where that element is among its competing phases.", "r²SCAN can give a metal moments that are too large, or that the real one lacks, and can choose the wrong order."], "caution": "Some of these results are doubtful; see the notes after them.", "values": {"neel_temperature_K": 205, "mean_field_temperature_K": 497, "curie_weiss_temperature_K": 493, "model_keeps_the_order": false, "magnon_bandwidth_meV": null, "mean_spins_with_what_they_induce_μB": {"Co": 0.65}, "chief_couplings": [{"pair": "Co–Co", "distance_Å": 2.25, "neighbours": 1, "spins": "parallel", "J_meV": 72.8}, {"pair": "Co–Co", "distance_Å": 3.23, "neighbours": 2, "spins": "parallel", "J_meV": 26.9}, {"pair": "Co–Co", "distance_Å": 3.88, "neighbours": 4, "spins": "opposed", "J_meV": -0.5}, {"pair": "Co–Co", "distance_Å": 3.94, "neighbours": 2, "spins": "parallel", "J_meV": -11.8}, {"pair": "Co–Co", "distance_Å": 5.05, "neighbours": 8, "spins": "opposed", "J_meV": 0.8}, {"pair": "Co–Co", "distance_Å": 5.49, "neighbours": 2, "spins": "parallel", "J_meV": 5.5}, {"pair": "Co–Co", "distance_Å": 6.46, "neighbours": 2, "spins": "parallel", "J_meV": 10.9}, {"pair": "Co–Co", "distance_Å": 6.84, "neighbours": 2, "spins": "parallel", "J_meV": -5.5}, {"pair": "Co–Co", "distance_Å": 6.84, "neighbours": 4, "spins": "parallel", "J_meV": 0.2}]}, "structure": {"cell": {"a": 6.84, "c": 3.232}, "sites": [["Hf", "4g", 0.1862, 0.6862, 0], ["Co", "4h", 0.3839, 0.8839, 0.5], ["Ir", "2b", 0, 0, 0.5]], "relaxed_in": "r²SCAN", "starting_structure": "a calculated one from the Alexandria database"}, "ground_state": {"method": "r²SCAN", "program": "dft", "energy_above_hull_meV_per_atom": 173, "magnetic_order": "antiferromagnetic", "kind_of_order_is_decided_in_this_method": false}, "notes_on_the_results": {"notes": ["In this calculation it is a metal.", "All of one atom's couplings add up to: Co +128 meV. In such a sum each counts as positive where it favours this order. The model fades them out between 12 and 24 Å, and each sum is of the faded ones, though the chief couplings are given whole. In the model, parallel spins lie 0.37 meV per spin above this order, with the structure held.", "Cooled in UppASD, the model ends in a spiral or canted state, 0.16 meV per spin below this order. That gain is 0.3% of the cooled state's energy. In that state the Co–Co pairs at 5.05 Å that are opposed in this order have a mean cosine of +0.09, and the Co–Co pairs at 6.06 Å that are opposed in this order have a mean cosine of +0.08.", "In a classical Monte Carlo (UppASD) the cooled state orders at 205 K, against 497 K in mean field. That state isn't the collinear order that was calculated, but is nearly level with it and has no net moment either, so its temperatures are taken for the crystal's. Moments this small change their size as they turn, which the model leaves out, so the temperatures may be wrong by a factor of two or more. Couplings that oppose this order cancel 34% of those that favour it. The Monte Carlo's figure is sensitive to errors in that share.", "The response is on a k-mesh of 750 points, with a smearing of 0.1 eV.", "A metal's distant couplings converge slowly. In our test on 142 metals of up to 16 atoms, by the force theorem, a k-mesh 1.5 times as fine, with the couplings faded out by 36 Å, changed the mean-field temperature by a median 1%. It changed those stiffnesses and magnon speeds that we would give as values by a median 3%, and one in ten by over 14%, and it reversed the order's stability against small turns in 9 of the metals.", "The remaining notes are on the crystal's structure and ground state.", "The magnetic order is undecided, since the lowest states are too close to rank with confidence."]}, "run_times": {"this_property": ["r²SCAN single point (10 atoms, 90 k-points, spin-polarised, light settings): 16 s on 4 vCPUs (Intel Xeon).", "r²SCAN single point with exchange couplings (10 atoms, 750 k-points, spin-polarised): 14 min on 16 vCPUs (Intel Xeon).", "UppASD, classical Heisenberg Monte Carlo temperature scan with the model's ground state (4 spins and 3,050 couplings per cell, supercells of some thousands of spins): 11 min on 4 vCPUs (Intel Xeon).", "Together these used 4.6 vCPU-hours."]}}